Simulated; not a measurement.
{"formula": "BaLaAlTe4", "space_group": "P2_1/m", "property": "electric field gradients and quadrupole couplings", "method": {"name": "r²SCAN+rVV10", "program": "dft", "known_error": "In our tests on 74 crystals, 83 quadrupole couplings of various elements lay typically 10% from the measured ones, and within 25% four times in five, though small ones can be far off."}, "notes": ["The gradients are for atoms at rest. Vzz is the tensor's principal value of largest size. A coupling is the size of eQVzz/h, for the isotope's tabulated quadrupole moment Q (Stone, IAEA, INDC(NDS)-0833, 2021). A site's number counts its element's sites in the structure's order.", "Spin–orbit coupling is left out, which can move the gradients at and beside Te. In our tests it moved some heavy elements' by next to nothing, and Bi's in Bi₂Se₃ by over half.", "The remaining notes are on the crystal's structure and ground state.", "Without spin–orbit coupling, a narrow gap in r²SCAN+rVV10 of a compound of Sb, Te, Hg or Tl can be too wide as well as too narrow.", "With spin–orbit coupling a gap in r²SCAN+rVV10 is usually too narrow, so it needn't be nearer the real one than the gap without."], "caution": "Some of these results are doubtful; see the notes after them.", "values": {"sites": {"Ba": {"Vzz_1e21_V_per_m2": -4.73, "asymmetry": 0.12, "isotope": "137Ba", "quadrupole_coupling_size_MHz": 27.0, "highest_NQR_line_MHz": 13.5}, "La": {"Vzz_1e21_V_per_m2": 8.57, "asymmetry": 0.91, "isotope": "139La", "quadrupole_coupling_size_MHz": 42.7, "highest_NQR_line_MHz": 8.33}, "Al": {"Vzz_1e21_V_per_m2": -0.34, "asymmetry": 0.79, "Vzz_axis": "at 69° to its shortest bond (to Te)", "isotope": "27Al", "quadrupole_coupling_size_MHz": 1.22, "highest_NQR_line_MHz": 0.334}, "Te1": {"Vzz_1e21_V_per_m2": 17.9, "asymmetry": 0.2}, "Te2": {"Vzz_1e21_V_per_m2": 20.6, "asymmetry": 0.15}, "Te3": {"Vzz_1e21_V_per_m2": 12.9, "asymmetry": 0.13}}}, "structure": {"cell": {"a": 7.41, "b": 7.55, "c": 9.307, "beta": 107.71}, "sites": [["Ba", "2e", 0.2405, 0.25, 0.0587], ["La", "2e", 0.2339, 0.25, 0.558], ["Al", "2e", 0.7724, 0.25, 0.684], ["Te", "2e", 0.5703, 0.25, 0.4046], ["Te", "2e", 0.5831, 0.25, 0.8756], ["Te", "4f", 0.0126, 0.5108, 0.7342]], "relaxed_in": "r²SCAN+rVV10", "starting_structure": "a calculated one from the Alexandria database"}, "ground_state": {"method": "r²SCAN+rVV10", "program": "dft", "energy_above_hull_meV_per_atom": 40, "magnetic_order": "none"}, "notes_on_the_results": {"notes": ["By Löwdin's projections, Al's p orbital along the axis of Vzz holds 0.66 electrons, and the two across it 0.64 each on average. These counts move charge from anions to cations, so they compare only between sites with like neighbours, and to about 0.03 electron. In our tests an imbalance of under 0.2 electron followed the gradient poorly.", "Where the asymmetry is near 1, Vzz's sign and axis say little."]}, "run_times": {"this_property": ["r²SCAN+rVV10 single point with electric field gradients (14 atoms, 80 k-points): 20 s on 16 vCPUs (AMD EPYC).", "r²SCAN+rVV10 single point (14 atoms, 80 k-points): 31 s on 16 vCPUs (AMD EPYC).", "Together these used 14 vCPU-minutes."]}}